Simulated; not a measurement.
{"material": "amorphous Zr₈₉Ti₁₁ oxide", "nominal_atomic_percent": {"O": 66.67, "Ti": 3.67, "Zr": 29.67}, "how_its_cells_were_made": "The learned potential PET-MAD-S 1.6 cooled 6 melts of about 100 atoms (starting temperature 3400 to 4200 K) at 75 to 92 K/ps, with its pressure corrected to DFT's, to 45% of their starting temperature, and then to 300 K in a few ps. VASP, in r²SCAN+rVV10 without spin, then relaxed each glass's atoms and volume at 0 K. Springs kept the hot anions from pairing. So fast a quench leaves more disorder than a real glass has, and the composition may really crystallise or unmix.", "cell": "Number 4 of 6. One cell's values scatter about the glass's.", "atoms_in_the_cell": {"O": 68, "Ti": 4, "Zr": 30}, "structure": {"method": "A learned potential's quench, last relaxed in r²SCAN+rVV10 by our DFT code.", "cubic_cell_side_angstrom": 10.642, "positions_angstrom": {"O": [[10.23, 9.74, 10.5], [7.18, 1.8, 7.36], [2.93, 9.82, 8.31], [10.28, 5.49, 6.75], [8.59, 10.36, 2.24], [9.14, 5.65, 4.55], [1.55, 3.86, 1.33], [2.47, 4.71, 8.1], [2.04, 1.61, 9.15], [1.25, 7.95, 8.39], [6.79, 8.45, 8.55], [8.68, 8.03, 3.39], [3.48, 7.51, 4.09], [4.73, 7.04, 6.56], [6.0, 10.0, 1.9], [5.69, 1.56, 0.6], [9.46, 6.98, 8.97], [10.18, 4.81, 2.45], [6.78, 6.43, 9.87], [5.33, 10.02, 9.9], [0.66, 7.21, 3.2], [6.66, 2.0, 2.92], [8.38, 2.08, 1.05], [9.7, 0.7, 5.38], [8.31, 9.85, 7.14], [8.09, 4.58, 1.15], [3.33, 10.22, 2.83], [3.27, 1.62, 1.26], [5.83, 8.04, 4.14], [7.96, 0.29, 9.28], [4.3, 3.15, 9.69], [2.39, 10.21, 0.21], [7.77, 7.2, 6.29], [4.1, 7.91, 1.38], [6.51, 4.94, 3.16], [6.91, 3.59, 9.85], [0.8, 9.85, 2.69], [4.29, 3.09, 6.36], [6.64, 7.26, 1.91], [1.39, 4.2, 4.68], [2.95, 9.55, 5.57], [9.49, 6.87, 1.11], [7.46, 10.08, 4.49], [4.81, 1.35, 4.59], [7.78, 2.94, 4.89], [10.06, 2.27, 3.28], [1.27, 7.98, 0.9], [4.99, 5.11, 8.18], [7.84, 4.92, 7.98], [2.02, 1.89, 3.51], [6.33, 4.67, 6.09], [4.31, 7.28, 9.49], [0.51, 1.4, 0.93], [4.14, 4.94, 4.38], [4.82, 1.24, 8.09], [5.29, 9.91, 6.35], [1.76, 1.05, 6.24], [7.88, 8.9, 0.25], [9.89, 2.96, 6.52], [2.03, 6.42, 6.31], [4.95, 5.15, 0.94], [4.58, 3.16, 2.68], [9.99, 2.0, 9.21], [10.38, 4.7, 10.27], [0.03, 8.3, 5.81], [2.71, 5.86, 2.33], [10.59, 10.39, 8.1], [2.02, 6.15, 10.13]], "Ti": [[7.01, 8.95, 3.04], [0.57, 0.79, 9.74], [4.48, 8.43, 5.41], [1.83, 0.68, 2.06]], "Zr": [[6.29, 3.52, 1.18], [6.47, 6.59, 7.72], [5.83, 3.19, 8.18], [0.55, 2.2, 5.04], [4.84, 6.36, 2.78], [5.88, 8.08, 0.06], [0.56, 6.15, 4.95], [0.84, 5.91, 1.25], [1.45, 9.47, 6.95], [4.78, 1.0, 2.53], [2.67, 3.86, 2.98], [8.45, 5.32, 9.89], [9.96, 8.81, 1.67], [8.99, 8.93, 9.08], [0.85, 5.96, 8.25], [7.43, 0.39, 0.58], [5.75, 3.38, 4.54], [10.08, 3.16, 1.21], [8.49, 4.5, 6.08], [3.68, 5.14, 6.45], [3.82, 0.9, 6.25], [8.73, 8.71, 5.51], [6.33, 10.4, 8.04], [3.77, 5.12, 9.85], [3.76, 1.0, 9.96], [8.4, 1.26, 3.76], [2.42, 8.39, 2.62], [9.15, 1.27, 7.48], [2.61, 8.38, 9.89], [8.38, 5.95, 2.68]]}}, "density": {"method": "The volume that VASP's r²SCAN+rVV10 gave after the learned potential's quench.", "known_error": "It was 4% from the measured density (root mean square) in 45 oxide glasses and dense films.", "g_per_cm3": 5.53}, "thermal_conductivity": {"method": "Calculated by the harmonic theory of Allen and Feldman, in r²SCAN+rVV10 without spin, by our plane-wave PAW DFT code. That relaxed the cell's atoms again at its volume, to 0.003 eV/Å, and found its force constants by perturbation theory, at 500 eV and Γ. They were interpolated to 4×4×4 wavevectors, with the long-ranged forces of the Born charges. A mode's diffusivity sums its couplings to the others by the heat flux, and we gave that sum's delta function a Gaussian's standard deviation of 1.2 meV, which is four spacings of the lower half of the modes. The modes have Bose–Einstein statistics, and the structure is frozen at every temperature. Anharmonicity, the long free paths of sound waves, any electrons' heat and a film's interfaces are left out.", "known_error": "It usually reads low, and it failed its check on films. For about 55 bulk oxide glasses at room temperature, it gave a median 0.8 of the measured value, and 0.65 to 1.1 for eight in ten. About a quarter of those were measured as diffusivities, which we multiplied by our own heat capacities. For 19 oxide and nitride films the median was 0.8 too, but that range was 0.5 to 1.6, and it predicted the changes between one laboratory's films no better than assuming none. In–Zn and In–Ga–Zn oxides read 0.45 to 0.75, and no oxide of Hf or Zr could be checked. Other temperatures are nearly unchecked, and the cold values can be much lower still, as Si₃N₄'s was at 100 K.", "at_300_k_w_per_m_k": 1.11, "along_x_y_and_z_at_300_k_w_per_m_k": [1.14, 1.07, 1.14], "by_temperature_w_per_m_k": {"100 K": 0.502, "150 K": 0.739, "200 K": 0.91, "250 K": 1.03, "300 K": 1.11, "400 K": 1.22, "500 K": 1.27, "600 K": 1.3}}, "dielectric_response": {"method": "Perturbation theory in r²SCAN+rVV10 by our DFT code, on a shifted 2×2×2 mesh, with the ions' part from the harmonic modes at Γ. One soft mode can dominate that part in a cell.", "known_error": "These weren't themselves checked against measurements. In 356 oxide cells both constants were a median 2% above those of a method in VASP, whose static constant erred by about 25% against measured oxides. That one was 1.6 to 1.8 times too high for five of nine films with much La or Zr, and only 0.4 to 0.6 of the four highest measured constants, those of Nb₂O₅, SrTa₂O₆, LaLuO₃ and a bismuth borate.", "electronic_dielectric_constant": 5.0, "static_dielectric_constant": 26.8, "mean_born_charges_e": {"O": -2.6, "Ti": 4.96, "Zr": 5.24}}, "run_times": ["r²SCAN+rVV10 relaxation, perturbation theory with a field and Allen–Feldman sums in our DFT code (102 atoms): 639 s on 16 vCPUs (AMD EPYC)."]}